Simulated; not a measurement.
{"defect": "a dangling bond on O, backed by two Hf", "passivant": "Cl in place of the O", "place": "1.4 Å into the amorphous HfO₂ from interface 2, monolayer WS₂ over amorphous HfO₂", "stack": "amorphous HfO₂ on monolayer WS₂", "series": ["one dangling bond's passivants (at H198, a dangling bond on O, backed by two Hf) in a stack of amorphous HfO₂ on monolayer WS₂, by the passivant", "Cl in place of the O on the dangling bonds in a stack of amorphous HfO₂ on monolayer WS₂", "Cl in place of the X (X is the site's own atom), at the dangling bond that H198 leaves in a stack of amorphous HfO₂ on monolayer MoS₂, and in stacks of the same bonding, by the sheet's metal"], "model": "The clean cell has 198 atoms and is 12.7 × 11.0 Å in the plane. It repeats 6 Å of monolayer WS₂ and 13 Å of amorphous HfO₂, with no vacuum. The periodic stack alternates unstrained monolayer WS₂ with amorphous HfO₂, whose outermost O atoms are 11 Å apart, across van der Waals gaps. One S atom has a weak bond of 2.9 Å to an exposed Hf. The oxide's faces have 2.9 hydroxyl groups per nm². The oxide was melted and quenched alone, between flat walls, on the learned potential NEP89, and then annealed on the learned potential PET-MAD, while a restraint kept the film from polarising along the normal. This one was chosen from 8 that r²SCAN+rVV10 relaxed, by their energies, gaps, built-in fields and odd coordinations. It was made with Mo, of which W then replaced all. r²SCAN+rVV10 aged it by keeping whichever of 294 local disturbances lowered it without ordering the glass further, and relaxed its atoms and its period. It is one model of many possible local structures.", "method": "Plane-wave PAW DFT in our DFT code, with waves that fade out about a cutoff of 510 eV and end at 561, the one k-point (¼, ¼, ¼) and 0.01 eV of Gaussian smearing. The meta-GGA r²SCAN and the screened hybrid HSE06 each relaxed all the atoms, at a fixed lattice. In this stack r²SCAN has rVV10 and HSE06 has D3(BJ), and the others have no dispersion. In the model that corrects for periodic images, the sheet has its bulk crystal's permittivities over one layer's spacing, and a further 0.6 Å of vacuum, with smoothed edges, parts it from the insulator on each side. That width was fitted to the far atoms' potentials in 58 charged states of such stacks with glasses, and in five with h-BN. The learned potential PET-MAD, which knows no charge, relaxed 9 starts of the bare defect and 11 with the passivant, and proposed their forms. Rough neutral single points, and then the relaxed states' orbitals, suggested which charges could be stable with the Fermi level between about -1.3 and 3.7 eV on HSE06's scale below. No charge past ±4 was tried, nor past ±2 in a cell that differs from the clean one only by an O atom or an added H. r²SCAN relaxed the likeliest forms, and any that were built by rule, with the charge +1, 0 or −1 when bare and +2, +1 or 0 with the passivant. HSE06 relaxed the lowest of them, and further starts. Each charge's lowest state was then solved again with a free spin and a search for lower electronic states. A charge counts only if it stays at the defect, and its periodic images are removed by this study's own solution of Komsa and Pasquarello's model for layered dielectrics. The single points are only of the charges that HSE06 holds. So small a cell can't show a shallow level. A layer's band edges are calculated apart, in the same functional on a k-mesh, and lined up by the potential at its inner atoms. They are the bulk material's, and lack a thin layer's confinement, though a monolayer's are those of the lone sheet. A crystal's have r²SCAN's shift from spin–orbit coupling, which nothing else has, and a glass's lie in the tails of its bands. No energy has vibrations or temperature.", "known_errors": "Against 10 measured activation energies of H₂'s reaction with dangling bonds and of the H's loss, with zero-point terms, HSE06 was 0.35 eV off on average (16% of their size). That missed our marks, but beat predicting no change between like cases. The others' mean misses were: HISS 0.36 eV (17%), r²SCAN 0.39 eV (18%). At the Si and Ge of a channel, its barriers counted from H₂ in the gas were on average 0.33 eV too low (21%), and its energies to free an H atom 0.48 eV too high (18%). Some of the measured barriers count from H₂ dissolved in the oxide, which could move that first error by 0.1 eV (6%) either way. Those are all in Si, SiGe, SiC or SiO₂, and no other material's, passivant's or step's energy was checked. r²SCAN's anharmonic X–H stretches were on average 2.6% from 12 measured ones, some of them on free surfaces. That failed our check, as it did no better between like cases than predicting no change. Against 10 measured levels of dangling bonds at Si and SiC under SiO₂, HSE06 was 0.58 eV off on average (28% of the gap). That failed our check, as it did no better between like cases than predicting no change. On Si its +1/0 levels were on average 0.31 eV too low (28%), and its 0/−1 levels 0.13 eV too high (12%). On SiC those of a C adatom over a second-layer C, which may not be the measured centre, were 2.01 eV too high (62%). Against 46 measured levels of main-group defects in bulk crystals, placed in the middle of such stacks' channels, HSE06 gave a value for 43, and was 0.13 eV off on average (7% of the gap). That missed our marks, but beat predicting no change between like cases. Against 24 measured levels of transition metals placed likewise, HSE06 was 0.18 eV off on average (13% of the gap). That passed our check. Against 9 measured levels in insulators, which are less surely assigned, HSE06 gave a value for 7, and was 0.54 eV off on average (8% of the insulator's calculated gap), mostly too low. That missed our marks, but beat predicting no change between like cases. Against 36 measured valence offsets at insulators, HSE06 was 0.73 eV off on average (36% of their size), mostly too low. That missed our marks, but beat predicting no change between like cases. HSE06's isotropic hyperfine couplings were a median of 22% from 9 measured ones. That missed our marks, but beat predicting no change between like cases. A 4×4 k-mesh moved r²SCAN's formation energies of seven defects by up to 0.03 eV (about 1%) in a stack on Si that is 12 Å wide, and a Si vacancy's by 0.18 eV (about 5%) in one of 11 Å. The search for forms had one round unless the method says two, and it can miss a lower one, above all in a glass. After one round, a harder search put some charge over 0.1 eV lower in r²SCAN in 18 of 70 random defects, by 0.55 eV on average (19% of those formation energies) and up to 1.3. After two, a third round did so in 8 of 50 others, by 0.47 eV on average (23% of those formation energies) and up to 1.0. A state with fewer than two unpaired electrons had our DFT code's light search for lower electronic states, and its standard one lowered none of 180 such states. In 139 defects, VASP's r²SCAN levels on the same structures differed by 0.02 eV on average (0.8% of the first layer's HSE06 gap). In 73 cases drawn at random, a wider search from another seed found a passivated form over 0.1 eV lower in r²SCAN for 21, by up to 3.44 eV (74% of its binding energy). In 69 cases, VASP's r²SCAN binding energy on the same structures differed by 0.03 eV on average (0.5%).", "notes": ["Bare: The defect may have further levels in its own layer's wider gap, since a charge whose orbital lies in the bands of monolayer WS₂ can't be kept on it here.", "Bare: At a level outside the gap of monolayer WS₂, one of the two charges would in time give its carrier to those bands. It stays at the defect here, since this thin cell's gap is wider or its own atoms hold it.", "With the passivant: Other charges were tried only in r²SCAN, which gave none that HSE06 took up. This cell can't show a shallow level.", "With the passivant: The defect may have further levels in its own layer's wider gap, since a charge whose orbital lies in the bands of monolayer WS₂ can't be kept on it here."], "conventions": "Edges, levels and orbitals count from each functional's own valence edge of monolayer WS₂, where that layer comes nearest to the bare defect. A built-in field makes that edge vary with depth, which moves any energy that changes the charge. A binding energy is what it takes to remove the passivant, and a reaction energy is negative where passivation gives energy off. An energy at an edge or at mid-gap has the Fermi level there in monolayer WS₂, and each defect in its lowest held charge. Atoms keep their numbers in the clean stack, added ones follow those, and z runs across the layers. Each near atom is at its periodic image nearest the defect, so a bond may cross the cell's edge. An IAO charge is an atom's charge in our DFT code's intrinsic atomic orbitals.", "band_edges_eV": {"HSE06": {"monolayer WS₂": {"valence": 0.0, "conduction": 2.07}, "amorphous HfO₂": {"valence": -1.34, "conduction": 4.22}}, "HISS": {"monolayer WS₂": {"valence": 0.0, "conduction": 2.15}, "amorphous HfO₂": {"valence": -1.78, "conduction": 4.58}}, "TASK": {"monolayer WS₂": {"valence": 0.0, "conduction": 1.78}, "amorphous HfO₂": {"valence": -0.77, "conduction": 4.55}}, "r²SCAN": {"monolayer WS₂": {"valence": 0.0, "conduction": 1.71}, "amorphous HfO₂": {"valence": -0.86, "conduction": 3.56}}}, "reaction_energy_at_mid-gap_eV": {"exchanging atoms with Cl₂ molecules and O₂ molecules": {"HSE06": -0.33, "HISS": -0.06, "r²SCAN": 0.05}}, "effect on the gap of monolayer WS₂": {"bare, it has the charge −1 across the gap, as a fixed charge or an ionised acceptor; with the passivant, it is neutral across the gap": ["HSE06", "r²SCAN"], "bare, it has a deep level in the gap; with the passivant, it is neutral across the gap": ["HISS"]}, "lowest_held_charges_as_the_Fermi_level_rises_through_that_gap": {"bare": {"HSE06": ["−1"], "HISS": ["0", "−1"], "TASK": ["−1"], "r²SCAN": ["−1"]}, "passivated": {"HSE06": ["0"], "HISS": ["0"], "r²SCAN": ["0"]}}, "charge_transition_levels_eV": {"bare": {"0/−1": {"HSE06": -0.08, "HISS": 0.07, "TASK": -0.34, "r²SCAN": -0.3}}, "passivated": "No deep level was found."}, "agreement_of_the_functionals": {"all_give_the_reaction_with_the_elements_one_sign": false, "all_give_one_effect_on_the_gap": false}, "bare_at_mid-gap_in_HSE06": [{"charge": "−1", "net_spin_moment_mu_B": 0, "atoms": [{"atom": "O97", "bonds_angstrom": {"Hf81": 1.969, "Hf78": 1.99}, "bond_angles_degrees": [116.6], "iao_charge": -0.78, "iao_charge_in_the_clean_stack": -0.79}], "largest_move_of_a_host_atom_angstrom": {"within 5 Å": 0.26, "beyond": 0.15}, "localised_orbitals": [{"eV": -0.92, "spin": "both", "filling": 1.0, "share_on_the_near_atoms": 0.64, "largest_shares": {"O97": 0.27, "O156": 0.23, "O114": 0.09, "O147": 0.05}}], "included_correction_for_periodic_images_eV": 0.06}], "passivated_in_HSE06": [{"charge": "0", "net_spin_moment_mu_B": 0, "atoms": [{"atom": "Cl199", "bonds_angstrom": {"Hf81": 2.445, "Hf78": 2.737}, "bond_angles_degrees": [93.9], "iao_charge": -0.35}], "new_bonds_angstrom": {"Hf78–Cl199": 2.74, "Hf81–Cl199": 2.44}, "largest_move_of_a_host_atom_angstrom": {"within 5 Å": 0.19, "beyond": 0.18}, "included_correction_for_periodic_images_eV": 0.0, "near_atoms_angstrom": {"Cl199": [0.0, 0.0, 0.0], "Hf81": [0.75, 1.74, -1.54], "Hf78": [-2.37, -0.39, -1.3], "O156": [-1.85, -2.02, -0.46], "O96": [-1.6, 1.48, -2.07], "S34": [-0.35, -1.49, 2.64], "H196": [-0.49, 3.01, 0.61], "O165": [2.39, -1.35, -1.52], "O189": [-0.44, 3.11, -0.34], "S44": [1.25, 1.28, 2.61], "S37": [-1.93, 1.28, 2.6], "O147": [2.53, 1.13, -2.24], "O163": [0.53, 0.76, -3.48], "O111": [-1.65, -0.91, -3.08], "O136": [2.17, 3.05, -0.72], "O177": [0.71, -2.15, -3.17], "O101": [-3.85, 0.64, -0.08]}}], "charges_tried_and_not_held_with_the_passivant": {"r²SCAN": {"+2": "a hole lay in the stack's own filled states, wholly or in part", "+1": "a hole lay in the stack's own filled states, wholly or in part"}}, "run_times": ["r²SCAN relaxation in our DFT code, 11 runs (197 to 198 atoms): 143 to 733 s each on 16 vCPUs (AMD EPYC).", "search of the defect's forms with the learned potential PET-MAD, 2 runs (197 atoms): 160 to 249 s each on 16 vCPUs (AMD EPYC).", "r²SCAN single point with a search for lower states in our DFT code, 4 runs (197 to 198 atoms): 217 to 404 s each on 16 vCPUs (AMD EPYC).", "r²SCAN rough single points on the proposed forms in our DFT code, 3 runs (197 atoms): 54 to 177 s each on 16 vCPUs (AMD EPYC).", "HSE06 relaxation in our DFT code (198 atoms): 1,190 s on 16 vCPUs (AMD EPYC).", "HSE06 single point with a search for lower states in our DFT code, 4 runs (197 to 198 atoms): 53 to 60 s each on one H200.", "HSE06 relaxation in our DFT code, 2 runs (197 atoms): 27 to 67 s each on one H100.", "HSE06 relaxation in our DFT code, 2 runs (197 atoms): 25 to 69 s each on one H200.", "HISS single point with a search for lower states in our DFT code, 3 runs (197 to 198 atoms): 91 to 109 s each on one H100.", "HISS single point with a search for lower states in our DFT code (197 atoms): 75 s on one H200.", "TASK single point with a search for lower states in our DFT code, 3 runs (197 to 198 atoms): 349 to 727 s each on 16 vCPUs (AMD EPYC)."]}